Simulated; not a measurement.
{"formula": "NaCuMg2F8", "space_group": "Cmmm", "property": "magnetic ground state among collinear orders", "method": {"name": "r²SCAN", "program": "dft", "known_error": "On insulators without a U in our tests, it told rightly whether a magnet has a net moment or is an antiferromagnet in 124 of 135, missed measured ordered moments by 0.4 μB on average, and gave an order to 9 of 22 that really have none. Its competing phases and elements may have used any of our builds. Put on one zero, their energies agreed within 0.13 meV per atom in nine of ten, but about one magnetic run in fifty ended in another state."}, "notes": ["The moments are spins alone, and a site's is that within a sphere whose radius is about 0.4 of its atom's shortest bond.", "A label such as F2 counts that element's sites, in the structure's order."], "caution": "Some of these results are doubtful; see the notes after them.", "structure": {"cell": {"a": 6.564, "b": 6.632, "c": 6.262}, "sites": [["Na", "2a", 0, 0, 0], ["Cu", "2d", 0, 0, 0.5], ["Mg", "4l", 0, 0.5, 0.2459], ["F", "4i", 0, 0.3184, 0], ["F", "4j", 0, 0.2932, 0.5], ["F", "8o", 0.2004, 0, 0.2861]], "relaxed_in": "r²SCAN", "starting_structure": "a calculated one from the Alexandria database"}, "values": {"magnetic_order": "antiferromagnetic", "kind_of_order_is_decided_in_this_method": true, "net_moment_μB_per_formula_unit": 0.0, "site_moments_μB": {"Cu": [1.24, -1.24], "F2": [0.11, -0.11], "F3": [0.12, -0.12]}, "list_of_orders": [{"order": "the ground state's order (spins opposed in half of the Cu–Cu pairs at 4.67 Å and none at 6.26 Å)", "energy_meV_per_magnetic_atom": -3.5}, {"order": "spins opposed in half of the Cu–Cu pairs at 4.67 Å and all at 6.26 Å", "energy_meV_per_magnetic_atom": -3.3}, {"order": "spins opposed in none of the Cu–Cu pairs at 4.67 Å and all at 6.26 Å", "energy_meV_per_magnetic_atom": -0.1}, {"order": "parallel spins", "energy_meV_per_magnetic_atom": 0}, {"order": "spins opposed in all of the Cu–Cu pairs at 4.67 Å and all at 6.26 Å", "energy_meV_per_magnetic_atom": 1.1}]}, "ground_state": {"method": "r²SCAN", "program": "dft", "energy_above_hull_meV_per_atom": 37}, "notes_on_the_results": {"notes": ["By their coarse meshes of k-points, the list's energies can be several meV off.", "Spins are opposed in half of the Cu–Cu pairs at 4.67 Å and in none at 6.26 Å. The spins form alternating (110) layers, 4.7 Å apart.", "This is the lowest state found from seven collinear starts. The list's distances and energies, per Cu, are from rougher runs with fewer k-points, on the structure relaxed from parallel spins. With the full k-points, and relaxed only where that promised a gain, this state lies 3.5 meV per Cu below parallel spins. Relaxing this order promised next to no gain, so its structure is the one to which the parallel start relaxed. The list leaves out further states, from +1.2 up.", "Without a U, the gap in r²SCAN of a compound with moments on an open d shell can be several times too narrow."]}}